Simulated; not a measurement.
{"formula": "Sc5AuGa2", "space_group": "I4/mcm", "property": "relaxed structure and formation energy", "method": {"name": "r²SCAN", "program": "our DFT code", "known_error": "On alloys and other crystals with few anions or none in our tests, it missed measured formation enthalpies by 0.05 eV per atom and volumes by 1.5% on average. Its competing phases and elements may have used any of our builds. Put on one zero, their energies agreed within 0.13 meV per atom in nine of ten, but about one magnetic run in fifty ended in another state."}, "notes": ["A learned potential took the relaxation's first steps, and DFT finished it. No distortion of lower symmetry was looked for, except any that an order of spins or orbitals brings, so the crystal may be unstable against one.", "The values with spin–orbit coupling rest on a further run, with no atom moved. All the others leave it out. In our tests on six compounds, our DFT code and VASP differed by 0.01 eV per atom on average in the coupling's effect on the formation energy.", "The hull is built from a list of measured and predicted phases of these elements, in the same method. Most of those were relaxed by a learned potential and then loosely by DFT, which in a few left the potential's cell as it was.", "In our tests the cohesive energies of 22 transition metals missed by 0.4 eV per atom on average, and a compound carries its elements' errors in proportion.", "The states at the Fermi level are averaged over about 0.1 eV.", "A label such as Sc1 counts that element's sites, in the structure's order.", "The formation energy is relative to hcp Sc (ferromagnetic in r²SCAN, unlike the real metal; the moments lower that metal by about 40 meV per Sc atom), fcc Au and α-Ga.", "Our list of phases has no other structure of this formula, so none was compared."], "values": {"formation_energy_eV_per_atom": -0.621, "energy_above_hull_meV_per_atom": 49, "cohesive_energy_eV_per_atom": 4.28, "band_gap_eV": 0.0, "states_at_fermi_level_per_eV_per_atom": 0.82, "unenhanced_sommerfeld_coefficient_mJ_per_K2_per_mol_of_atoms": 1.92, "density_g_per_cm3": 5.58, "volume_Å3_per_atom": 20.88, "magnetic_order": "none", "formation_energy_with_spin_orbit_eV_per_atom": -0.637, "band_gap_with_spin_orbit_eV": 0.0, "states_at_fermi_level_with_spin_orbit_per_eV_per_atom": 0.83, "dimensions_of_bonding": 3, "is_polar": false, "nearest_neighbours_Å": {"Ga–Ga": 2.5, "Sc–Ga": 2.78, "Sc–Au": 2.96}, "neighbours": {"Sc1": "4 Ga at 2.78 Å, 8 Sc at 3.28 Å and 2 Au at 3.37 Å", "Sc2": "3 Ga (1 at 2.83 and 2 at 2.90 Å), 2 Au at 2.96 Å and 10 Sc at 3.19 to 3.69 Å", "Au": "10 Sc (8 at 2.96 and 2 at 3.37 Å)", "Ga": "1 Ga at 2.50 Å and 8 Sc (2 at 2.78, 2 at 2.83 and 4 at 2.90 Å)"}, "lowest_mixture_of_other_formulas": [{"formula": "Sc3Ga2", "space_group": "I4/mcm", "share_of_atoms": 0.625, "formation_energy_eV_per_atom": -0.643, "structure_is_from": "the Materials Project"}, {"formula": "Sc2Au", "space_group": "Pnma", "share_of_atoms": 0.375, "formation_energy_eV_per_atom": -0.715, "structure_is_from": "the Materials Project"}], "energy_above_that_mixture_meV_per_atom": 49}, "structure": {"cell": {"a": 7.044, "c": 13.464}, "sites": [["Sc", "4c", 0, 0, 0], ["Sc", "16l", 0.1711, 0.6711, 0.1471], ["Au", "4a", 0, 0, 0.25], ["Ga", "8h", 0.3744, 0.8744, 0]], "relaxed_in": "r²SCAN", "before_relaxation": {"source": "a calculated one from the Alexandria database", "space_group": "I4/mcm", "cell": {"a": 7.075, "c": 13.482}, "sites": [["Sc", "4c", 0, 0, 0], ["Sc", "16l", 0.1691, 0.6691, 0.1476], ["Au", "4a", 0, 0, 0.25], ["Ga", "8h", 0.3727, 0.8727, 0]]}}, "notes_on_the_results": {"notes": ["No lower state came from starting with parallel or opposed spins."]}, "run_times": {"relaxation_and_ground_state": ["The learned potential PET-MAD, first guess at the structure, which DFT may not use (16 atoms): 9 s on 4 vCPUs (AMD EPYC).", "Our DFT code, r²SCAN single point, 10 runs (16 atoms): from 12 s (5×5×5 k-mesh, light settings) to 58 s (5×5×5 k-mesh, spin-polarised, light settings) on 4 vCPUs (AMD EPYC), summing to 4.7 min.", "Our DFT code, r²SCAN single point, 9 runs (spin-polarised, light settings): from 13 s (16 atoms, 5×5×5 k-mesh) to 46 s (32 atoms, 64 k-points) on 16 vCPUs (AMD EPYC), summing to 3.4 min.", "Our DFT code, r²SCAN relaxation (16 atoms, 147 k-points, 6 steps): 14 s on 16 vCPUs (AMD EPYC).", "Our DFT code, r²SCAN single point with band energies (16 atoms, 147 k-points, bands at 70 k-points): 9 s on 16 vCPUs (AMD EPYC).", "Our DFT code, r²SCAN single point with density of states (16 atoms, 75 k-points, 600-point k-mesh for the density of states): 9 s on 16 vCPUs (AMD EPYC).", "Our DFT code, r²SCAN+SOC single point with density of states (16 atoms, 75 k-points, 600-point k-mesh for the density of states): 39 s on 16 vCPUs (AMD EPYC).", "Together these used 93 vCPU-minutes."]}}